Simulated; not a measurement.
{"formula": "ScMgNiRu", "space_group": "F-43m", "property": "Mössbauer parameters", "of": {"nucleus": "99Ru"}, "method": {"name": "r²SCAN", "program": "dft", "known_error": "In our tests its isomer shifts missed 11 measured ones by 0.06 mm/s on average, of a range of 1.9."}, "notes": ["The parameters are for atoms at rest. Velocities are for the γ ray of 89.4 keV.", "The isomer shift is against Ru metal, from the density at the nucleus by a straight line that is fitted to the measured shifts of 11 sites. Four of those are complex ions, which we calculated in salts of our own choice."], "values": {"sites": {"Ru": {"isomer_shift_mm_per_s": -0.27, "quadrupole_coupling_mm_per_s": 0}}}, "structure": {"cell": {"a": 6.224}, "sites": [["Sc", "4a", 0, 0, 0], ["Mg", "4b", 0.5, 0.5, 0.5], ["Ni", "4c", 0.25, 0.25, 0.25], ["Ru", "4d", 0.75, 0.75, 0.75]], "relaxed_in": "r²SCAN", "starting_structure": "a calculated one from the Alexandria database"}, "ground_state": {"method": "r²SCAN", "program": "dft", "energy_above_hull_meV_per_atom": 102, "magnetic_order": "none"}, "notes_on_the_results": {"notes": ["By Löwdin's projections, Ru's d orbitals hold 7.94 electrons. These counts move charge from anions to cations, so they compare only between sites with like neighbours, and to about 0.03 electron."]}, "run_times": {"this_property": ["r²SCAN single point with electric field gradients, 2 runs (4 atoms): 22 s (25×25×25 k-mesh) and 32 s (19×19×19 k-mesh) on 4 vCPUs.", "r²SCAN single point (4 atoms, 15×15×15 k-mesh): 21 s on 4 vCPUs (Intel Xeon).", "Together these used 5.0 vCPU-minutes."]}}